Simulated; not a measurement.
{"formula": "Ba4P2O", "space_group": "I4mm", "property": "infrared spectrum", "method": {"name": "r²SCAN+rVV10, from the harmonic vibrations at Γ and the Born charges, with the response to a field in r²SCAN", "program": "dft", "known_error": "In our tests of r²SCAN on 200 measured infrared and Raman lines of 41 crystals, half of the frequencies were within 1.6% and nine in ten within 7%, soft ones worst, but no intensity was compared with a measurement."}, "notes": ["By symmetry, the optical modes are B1, seen in Raman spectra alone; and 5A1 + 6E, seen in both Raman and infrared spectra.", "Only a few kinds of bond are examined in naming a mode's motion, so it may also stretch others.", "The lines are at their harmonic, transverse frequencies. Stability away from Γ wasn't calculated. Intensities are areas, averaged over directions and for a mole of the formula as it's written. A relative one has the largest as 100, and is null where symmetry forbids the line. Brackets give the direction of the field that is absorbed. Only the main shares of the kinetic energy are given."], "caution": "Some of these results are doubtful; see the notes after them.", "structure": {"cell": {"a": 5.062, "c": 17.093}, "sites": [["Ba", "2a", 0, 0, 0], ["Ba", "2a", 0, 0, 0.3576], ["Ba", "4b", 0, 0.5, 0.1752], ["P", "2a", 0, 0, 0.539], ["P", "2a", 0, 0, 0.8088], ["O", "2a", 0, 0, 0.1551]], "relaxed_in": "r²SCAN+rVV10", "starting_structure": "a guess, made by putting other elements into another crystal's structure, and relaxing or resizing it with learned potentials"}, "values": {"infrared_active_lines": 11, "strongest_line_cm-1": 93, "its_intensity_km_per_mol": 1552, "total_intensity_km_per_mol": 4993, "highest_polar_longitudinal_frequency_cm-1": 324, "lines": [{"frequency_cm-1": 21, "symmetry": "E (⊥ c)", "relative_intensity": 17, "raman_active": true, "kinetic_energy": "Ba 88%"}, {"frequency_cm-1": 45, "symmetry": "B1", "relative_intensity": null, "raman_active": true, "kinetic_energy": "Ba 100%"}, {"frequency_cm-1": 60, "symmetry": "E (⊥ c)", "relative_intensity": 0, "raman_active": true, "kinetic_energy": "Ba 100%"}, {"frequency_cm-1": 89, "symmetry": "A1 (∥ c)", "relative_intensity": 2, "raman_active": true, "kinetic_energy": "Ba 90%"}, {"frequency_cm-1": 93, "symmetry": "E (⊥ c)", "relative_intensity": 100, "raman_active": true, "kinetic_energy": "Ba 52%, P 42%"}, {"frequency_cm-1": 104, "symmetry": "E (⊥ c)", "relative_intensity": 27, "raman_active": true, "kinetic_energy": "P 54%, Ba 41%"}, {"frequency_cm-1": 121, "symmetry": "A1 (∥ c)", "relative_intensity": 0, "raman_active": true, "kinetic_energy": "Ba 98%"}, {"frequency_cm-1": 123, "symmetry": "E (⊥ c)", "relative_intensity": 2, "raman_active": true, "kinetic_energy": "P 81%, Ba 18%"}, {"frequency_cm-1": 166, "symmetry": "A1 (∥ c)", "relative_intensity": 91, "raman_active": true, "kinetic_energy": "P 65%, O 20%"}, {"frequency_cm-1": 228, "symmetry": "A1 (∥ c)", "relative_intensity": 0, "raman_active": true, "kinetic_energy": "P 48%, O 43%"}, {"frequency_cm-1": 241, "symmetry": "A1 (∥ c)", "relative_intensity": 4, "raman_active": true, "kinetic_energy": "P 73%, O 26%"}, {"frequency_cm-1": 274, "symmetry": "E (⊥ c)", "relative_intensity": 78, "raman_active": true, "kinetic_energy": "O 87%", "motion": "stretches Ba–O"}]}, "ground_state": {"method": "r²SCAN+rVV10", "program": "dft", "energy_above_hull_meV_per_atom": 9, "magnetic_order": "none"}, "notes_on_the_results": {"notes": ["The second strongest line, at 166 cm⁻¹, is 91% as strong as the strongest, so a small error could make them change places.", "The Born charges, as means over directions and each element's atoms, are 2.63 for Ba, −3.67 for P and −3.17 for O.", "The polar mode at 21 cm⁻¹ is so soft that a small error in the forces would move it far.", "The remaining notes are on the crystal's structure and ground state.", "The crystal lies 9 meV per atom above another structure of this formula, one from the Materials Project in space group Cmce.", "At its size, the gap in r²SCAN+rVV10 is typically 20 to 40% too narrow, by our tests, and can be under half the real one."]}, "run_times": {"this_property": ["r²SCAN+rVV10 finite-difference Γ-point phonons with their ground state, 2 runs (7 atoms): 51 s (100 k-points) and 2.2 min (392 k-points) on 16 vCPUs (Intel Xeon).", "r²SCAN DFPT permittivity and Born charges with their ground state (7 atoms, 100 k-points, 11×11×11 k-mesh for the density and further k-points of its own for the field's response): 83 s on 16 vCPUs (Intel Xeon).", "Together these used 71 vCPU-minutes."]}}